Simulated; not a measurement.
{"material": "amorphous SiO₂/largely crystalline HfO₂ with an oxide layer of 50% Hg and 50% Yb", "family": "dipole layers between amorphous silica and largely crystalline hafnia", "design": {"dopant": "Yb", "codopant": "Hg", "share": 50}, "added_cations_1e14_per_cm2": {"Hg": 3.63, "Yb": 3.63}, "method": "Learned potentials made this structure. NEP89 quenched the two films, and PET-MAD relaxed them, and then, with every mass set to 25 u, melted the middle of the stack at 5000 K, held it at 3200 K for 4.5 ps, cooled it to 1400 K in 9 ps and then to 100 K, and relaxed it. r²SCAN in VASP at 420 eV (PAW, Γ point, dipole correction) then relaxed it for up to 12 steps, towards 0.12 eV/Å. Atoms tagged 0 stayed where the potentials put them, and those tagged 2 moved as one body. A threshold shift is the vacuum step of a blank, which is the same stack with a layer of HfO₂, less this stack's. The learned potential is poor for open 4f shells, so it melted Lu in place of Yb, and only the DFT relaxation tells the two apart. There Yb is trivalent, with its 4f electrons held in the core, so their levels are left out of the gap. Our DFT code has no PAW file of Eu, Gd or Yb with 4f in the core, so VASP calculated these cells. The undoped ones are our DFT code's.", "check_against_measurements": "This method missed its check: for six elements, differences between mean shifts were 0.32 V off, where 0.25 was allowed and predicting no change gives 0.44. That supports a large change's direction, and not its size. The other quantities are unchecked. No measured shift was compared for Hg. No measured shift was compared for Yb.", "limits": "There is no silicon channel, gate metal or fixed charge, and the layer was put at the interface by hand. The potentials have no explicit long-range electrostatics. PET-MAD's energies favour large dipoles more than r²SCAN's do, so it probably exaggerates differences between layers. The slab's free faces can set its gap. The melt's height is fixed by an assumed volume for each oxide, which the added thickness mostly repeats.", "note": "This is one small glass. Its step scatters from glass to glass by 0.6 to 1.2 V, depending on the layer, so only the mean of many is a prediction. A state's shares are of its weight inside VASP's PAW spheres, and another division would give other shares.", "zero_of_the_shifts": "The blank only adds HfO₂ to HfO₂, which should shift nothing, yet its vacuum step lies 0.26 ± 0.05 V from that of the stack with no layer, for an unknown cause. So the zero of these shifts is unsure by about that much, and those from the blank were mostly more negative than the measured ones.", "r2SCAN": {"vacuum_step_hafnia_less_silica_eV": -0.706, "slab_gap_eV": 2.967, "highest_filled_state_shares": {"Si": 0.0, "O": 0.95, "Hf": 0.05, "Yb": 0.0, "Hg": 0.0}, "lowest_empty_state_shares": {"Si": 0.01, "O": 0.46, "Hf": 0.04, "Yb": 0.04, "Hg": 0.45}, "threshold_shift_V": -0.256, "largest_force_left_eV_per_angstrom": 0.219, "dopants": {"Hg": {"effective_coordination_number": 2.07, "oxygen_bond_angstrom": 2.05, "share_of_its_oxygens_on_Si": 0.57, "share_of_its_oxygens_on_Hf": 0.43}, "Yb": {"effective_coordination_number": 5.13, "oxygen_bond_angstrom": 2.199, "share_of_its_oxygens_on_Si": 0.25, "share_of_its_oxygens_on_Hf": 0.69}}, "Si_O_Si_bridges": 42, "oxygens_on_one_Si": 12, "O_O_bonds": 0}, "structure_from_the_learned_potentials": {"cell_angstrom": [10.5, 10.5, 29.0], "elements": "Si O Si O O Si Si O Si O O O O Si O Si O O O O Si O Si O O Si Si Si O O O O Si O O Si O O O Si O O O Si O Si O O O O O O O Si Si O O O O O O O Si Si Si O Si O O Si O O Hf Hf Hf Hf Hf O O O Hf Hf O Hf Hf O O O O O O Hf O O O O O O Hf Hf O Hf O O O O O O Hf O O O Hf O Hf O Hf Hf O O O O O Hf O Hf O O O O O Hf Hf O Hf Hf O O O O O O O O O O Yb Hg O O O O Hg Yb O Yb Hg Hg O O Yb O", "tags": "111100101001000000000101111000010101001010100010101100110001111111110011222122222111221121121212111112121112121222121121221212121221122121112122111111111111111111", "positions_angstrom": [[7.232, 4.801, 9.034], [4.633, 3.383, 11.849], [1.899, 8.688, 11.49], [9.898, 0.996, 12.562], [0.617, 8.298, 5.716], [5.634, 7.336, 8.396], [5.565, 4.58, 11.328], [6.863, 6.361, 8.846], [8.527, 0.292, 11.94], [8.092, 10.269, 7.792], [0.619, 5.64, 5.851], [4.923, 7.956, 9.702], [3.835, 1.949, 5.225], [0.667, 4.243, 6.682], [4.625, 6.351, 7.57], [8.202, 0.136, 6.198], [4.425, 3.103, 7.467], [7.179, 9.641, 5.386], [0.771, 4.534, 8.28], [8.822, 2.155, 8.426], [4.677, 1.736, 8.305], [4.816, 5.993, 11.374], [8.435, 2.931, 7.059], [1.916, 8.882, 9.883], [4.197, 0.872, 12.245], [9.503, 4.477, 14.4], [3.775, 2.075, 11.312], [1.352, 7.004, 6.312], [7.817, 1.752, 6.075], [5.42, 7.312, 5.224], [9.778, 3.491, 6.359], [9.939, 8.169, 9.584], [3.579, 0.453, 5.868], [5.965, 4.15, 9.81], [2.006, 3.444, 6.249], [4.793, 7.616, 11.298], [9.753, 10.49, 5.717], [1.272, 7.04, 7.945], [0.63, 7.717, 11.861], [5.799, 8.831, 5.79], [5.839, 8.431, 12.156], [2.869, 7.014, 5.763], [2.183, 2.526, 11.368], [7.788, 0.97, 8.84], [6.238, 1.427, 8.629], [0.658, 9.84, 6.213], [8.938, 9.229, 11.865], [2.009, 0.063, 5.659], [8.688, 6.728, 11.536], [0.725, 9.852, 7.822], [8.107, 0.686, 10.41], [7.344, 0.677, 12.987], [3.978, 0.544, 7.446], [3.627, 3.347, 6.071], [10.284, 6.755, 16.408], [1.626, 10.052, 12.317], [5.976, 8.555, 7.383], [4.214, 4.76, 5.472], [7.401, 4.099, 7.582], [10.078, 5.858, 15.057], [6.959, 4.747, 12.18], [3.963, 1.821, 9.728], [9.645, 7.957, 11.186], [8.456, 5.139, 11.647], [0.796, 0.532, 13.288], [0.113, 3.462, 14.998], [0.828, 8.459, 8.756], [8.503, 4.624, 10.081], [4.566, 9.791, 5.308], [4.319, 6.324, 5.968], [0.548, 10.368, 14.806], [9.549, 4.587, 12.731], [6.76, 4.374, 22.244], [9.347, 2.621, 23.343], [4.097, 9.623, 23.335], [10.32, 5.881, 19.698], [9.349, 9.621, 23.34], [8.2, 0.874, 23.768], [5.35, 6.122, 21.76], [2.629, 6.123, 21.955], [1.513, 4.374, 22.247], [2.532, 7.288, 18.578], [3.734, 2.63, 18.231], [5.309, 2.516, 19.537], [9.346, 6.12, 23.342], [5.391, 4.377, 23.719], [0.752, 2.243, 17.903], [1.171, 4.373, 20.157], [0.14, 7.876, 23.709], [3.537, 5.674, 18.875], [6.559, 0.857, 20.055], [1.513, 7.874, 22.239], [6.056, 6.918, 17.842], [8.199, 4.374, 23.771], [3.994, 0.848, 20.02], [0.14, 4.369, 23.716], [4.084, 10.255, 17.714], [9.316, 0.999, 19.643], [7.805, 7.939, 18.388], [2.544, 1.008, 18.555], [6.254, 2.138, 17.776], [6.762, 7.869, 22.24], [9.107, 9.502, 18.075], [2.626, 2.626, 21.959], [1.268, 0.846, 20.129], [1.433, 9.62, 18.082], [9.204, 4.293, 19.359], [0.102, 2.616, 21.761], [10.392, 2.716, 19.68], [7.881, 6.12, 21.949], [6.567, 7.939, 20.143], [5.347, 2.632, 21.759], [6.763, 0.874, 22.241], [2.626, 9.625, 21.947], [5.183, 9.75, 19.62], [5.389, 0.875, 23.708], [0.388, 1.779, 15.938], [10.435, 9.6, 19.57], [8.2, 7.867, 23.768], [1.607, 1.779, 13.919], [7.876, 2.626, 21.954], [2.95, 7.878, 23.766], [3.365, 5.391, 13.739], [4.097, 2.625, 23.345], [9.259, 7.638, 19.77], [1.511, 0.874, 22.241], [0.812, 7.885, 15.737], [2.95, 0.872, 23.766], [3.751, 9.464, 14.891], [0.099, 9.625, 21.755], [5.39, 7.874, 23.712], [5.174, 8.721, 16.381], [2.142, 9.53, 16.056], [2.949, 4.377, 23.776], [4.098, 6.124, 23.345], [5.288, 6.239, 19.57], [5.349, 9.62, 21.752], [2.362, 1.058, 16.379], [5.767, 7.351, 15.159], [1.25, 7.796, 20.08], [0.106, 6.119, 21.762], [6.503, 9.506, 17.935], [0.14, 0.869, 23.715], [7.873, 9.621, 21.958], [8.923, 1.421, 16.207], [8.054, 3.982, 14.794], [7.333, 1.985, 14.803], [1.459, 3.459, 9.76], [3.296, 7.896, 16.824], [8.815, 7.016, 16.939], [5.473, 3.159, 15.114], [5.958, 0.204, 15.437], [2.448, 3.614, 13.649], [4.632, 1.721, 16.417], [6.076, 4.379, 19.976], [5.32, 10.048, 13.344], [5.711, 5.274, 15.116], [2.139, 6.686, 14.584], [3.31, 8.056, 11.9], [0.666, 6.278, 17.758], [7.894, 0.782, 18.08], [4.024, 8.093, 19.641]]}, "structure_after_r2SCAN": {"cell_angstrom": [10.5, 10.5, 29.0], "elements": "Si O Si O O Si Si O Si O O O O Si O Si O O O O Si O Si O O Si Si Si O O O O Si O O Si O O O Si O O O Si O Si O O O O O O O Si Si O O O O O O O Si Si Si O Si O O Si O O Hf Hf Hf Hf Hf O O O Hf Hf O Hf Hf O O O O O O Hf O O O O O O Hf Hf O Hf O O O O O O Hf O O O Hf O Hf O Hf Hf O O O O O Hf O Hf O O O O O Hf Hf O Hf Hf O O O O O O O O O O Yb Hg O O O O Hg Yb O Yb Hg Hg O O Yb O", "tags": "111100101001000000000101111000010101001010100010101100110001111111110011222122222111221121121212111112121112121222121121221212121221122121112122111111111111111111", "positions_angstrom": [[7.146, 4.781, 9.014], [4.547, 3.357, 11.81], [1.868, 8.723, 11.464], [9.657, 0.949, 12.498], [0.617, 8.298, 5.716], [5.634, 7.336, 8.396], [5.404, 4.588, 11.255], [6.863, 6.361, 8.846], [8.331, 0.153, 11.922], [8.092, 10.269, 7.792], [0.619, 5.64, 5.851], [4.901, 7.961, 9.682], [3.835, 1.949, 5.225], [0.667, 4.243, 6.682], [4.625, 6.351, 7.57], [8.202, 0.136, 6.198], [4.425, 3.103, 7.467], [7.179, 9.641, 5.386], [0.771, 4.534, 8.28], [8.822, 2.155, 8.426], [4.677, 1.736, 8.305], [4.546, 5.949, 11.279], [8.435, 2.931, 7.059], [1.927, 8.862, 9.86], [4.109, 0.823, 12.236], [9.103, 4.211, 14.294], [3.709, 2.033, 11.301], [1.352, 7.004, 6.312], [7.817, 1.752, 6.075], [5.42, 7.312, 5.224], [9.778, 3.491, 6.359], [9.942, 8.147, 9.575], [3.579, 0.453, 5.868], [5.825, 4.174, 9.734], [2.006, 3.444, 6.249], [4.733, 7.56, 11.254], [9.753, 10.49, 5.717], [1.272, 7.04, 7.945], [0.646, 7.69, 11.84], [5.799, 8.831, 5.79], [5.848, 8.236, 12.143], [2.869, 7.014, 5.763], [2.105, 2.421, 11.362], [7.788, 0.97, 8.84], [6.238, 1.427, 8.629], [0.658, 9.84, 6.213], [8.851, 9.12, 11.823], [2.009, 0.063, 5.659], [8.788, 6.59, 11.511], [0.725, 9.852, 7.822], [8.011, 0.614, 10.393], [7.099, 0.442, 12.938], [3.978, 0.544, 7.446], [3.627, 3.347, 6.071], [9.723, 6.54, 16.226], [1.462, 10.087, 12.211], [5.976, 8.555, 7.383], [4.214, 4.76, 5.472], [7.401, 4.099, 7.582], [9.589, 5.654, 14.863], [6.788, 4.872, 12.069], [3.936, 1.799, 9.718], [9.641, 7.887, 11.168], [8.34, 5.052, 11.592], [0.543, 0.457, 13.206], [-0.316, 3.267, 15.034], [0.824, 8.453, 8.748], [8.392, 4.523, 10.046], [4.566, 9.791, 5.308], [4.319, 6.324, 5.968], [0.17, 10.178, 14.626], [9.317, 4.296, 12.646], [6.1, 3.996, 22.043], [8.687, 2.243, 23.141], [3.437, 9.245, 23.134], [9.743, 5.534, 19.495], [8.689, 9.242, 23.139], [7.54, 0.496, 23.567], [4.691, 5.744, 21.558], [1.969, 5.745, 21.754], [0.853, 3.996, 22.045], [1.942, 6.968, 18.357], [3.176, 2.304, 18.089], [4.736, 2.146, 19.362], [8.686, 5.742, 23.141], [4.731, 3.998, 23.518], [0.224, 1.946, 17.787], [0.552, 3.998, 19.974], [-0.519, 7.498, 23.507], [2.92, 5.343, 18.624], [5.955, 0.463, 19.859], [0.854, 7.496, 22.038], [5.599, 6.331, 17.725], [7.539, 3.996, 23.569], [3.396, 0.482, 19.851], [-0.52, 3.991, 23.515], [3.495, 9.939, 17.53], [8.717, 0.666, 19.394], [7.194, 7.518, 18.219], [1.969, 0.696, 18.426], [5.684, 1.793, 17.606], [6.102, 7.491, 22.039], [8.5, 9.116, 17.941], [1.966, 2.248, 21.758], [0.643, 0.477, 19.952], [0.857, 9.32, 17.915], [8.621, 3.968, 19.108], [-0.558, 2.238, 21.559], [9.756, 2.391, 19.499], [7.221, 5.742, 21.747], [5.926, 7.574, 19.954], [4.688, 2.254, 21.558], [6.104, 0.496, 22.04], [1.966, 9.246, 21.746], [4.577, 9.376, 19.451], [4.73, 0.497, 23.506], [-0.123, 1.535, 15.857], [9.845, 9.27, 19.382], [7.54, 7.488, 23.567], [1.296, 1.682, 13.931], [7.216, 2.247, 21.753], [2.29, 7.499, 23.564], [2.941, 5.337, 13.546], [3.437, 2.247, 23.144], [8.623, 7.203, 19.578], [0.851, 0.495, 22.04], [0.242, 7.703, 15.597], [2.29, 0.494, 23.565], [3.251, 9.293, 14.748], [-0.561, 9.247, 21.554], [4.731, 7.496, 23.51], [4.59, 8.527, 16.187], [1.627, 9.281, 15.934], [2.29, 3.999, 23.575], [3.438, 5.746, 23.143], [4.662, 5.849, 19.385], [4.689, 9.241, 21.551], [1.821, 0.787, 16.29], [5.252, 7.132, 15.058], [0.64, 7.435, 19.87], [-0.554, 5.741, 21.56], [5.889, 9.083, 17.762], [-0.52, 0.491, 23.513], [7.213, 9.243, 21.757], [8.422, 1.152, 16.091], [7.629, 3.705, 14.575], [6.853, 1.757, 14.723], [1.409, 3.403, 9.758], [2.748, 7.615, 16.623], [8.229, 6.756, 16.695], [4.961, 2.938, 15.001], [5.484, -0.026, 15.326], [2.097, 3.519, 13.63], [4.059, 1.48, 16.25], [5.455, 3.997, 19.82], [4.982, 9.775, 13.273], [5.224, 5.048, 15.061], [1.603, 6.534, 14.415], [3.339, 8.225, 11.903], [0.084, 6.01, 17.557], [7.284, 0.381, 17.877], [3.43, 7.736, 19.41]]}, "run_times": ["melt and quench of 2 cells with the learned potential PET-MAD, 64 runs (162 atoms): 2,066 to 5,110 s each on 4 vCPUs (AMD EPYC, Intel Xeon).", "r²SCAN relaxation in VASP, 114 runs (162 atoms): 1,235 to 19,064 s each on 16 vCPUs (AMD EPYC, Intel Xeon).", "HSE06 single point in VASP, 3 runs (162 atoms): 1,603 to 1,974 s each on 16 vCPUs (AMD EPYC)."]}